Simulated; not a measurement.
{"formula": "AsO2", "space_group": "P-1", "property": "effective masses", "method": {"name": "r²SCAN+rVV10 without spin–orbit coupling or phonons, as the bare bands' conductivity masses, averaged over each edge's carriers at 300 K", "program": "The DFT code and BoltzTraP2 26.3.1", "known_error": "In our tests against HSE06 with spin–orbit coupling, r²SCAN's mean masses were 8% off for the electrons of 12 semiconductors and 13% off for the holes of nine, which were mostly too light."}, "notes": ["A carrier's mass is the harmonic mean over directions.", "The distance to the next band is the least at one k-point, among the states within 0.1 eV of the edge.", "Coordinates of k are in the reciprocal axes of the conventional cell.", "The remaining notes are on the crystal's structure and ground state.", "The gap in r²SCAN+rVV10 is typically 20 to 30% too narrow, by our tests."], "structure": {"cell": {"a": 4.576, "b": 5.584, "c": 6.851, "alpha": 107.8, "beta": 105.63, "gamma": 94.79}, "sites": [["As", "2i", 0.0489, 0.1506, 0.2959], ["As", "2i", 0.4511, 0.507, 0.7943], ["O", "2i", 0.1939, 0.4294, 0.2391], ["O", "2i", 0.2454, 0.2274, 0.5808], ["O", "2i", 0.2846, 0.7229, 0.6703], ["O", "2i", 0.4291, 0.702, 0.0469]], "relaxed_in": "r²SCAN+rVV10", "starting_structure": "a calculated one from the Alexandria database"}, "values": {"electron_mass_mₑ": 1.1, "electron_masses_by_direction_mₑ": {"at 16° from the normal to the ab plane": 0.66, "at 16° from b": 1.5, "at 2° from a": 2.3}, "electron_mass_within_layers_mₑ": 1.2, "electron_density_of_states_mass_mₑ": 2.0, "effective_density_of_conduction_states_at_300_K_per_cm3": 7e+19, "conduction_bottom_at": "near k = (0.39, −0.03, 0.27)", "distance_to_the_next_conduction_band_eV": 0.52, "hole_mass_mₑ": 2.4, "hole_masses_by_direction_mₑ": {"at 16° from the normal to the ab plane": 1.7, "at 19° from b": 2.2, "at 19° from the normal to the bc plane": 4.5}, "hole_mass_within_layers_mₑ": 2.5, "hole_density_of_states_mass_mₑ": 3.9, "effective_density_of_valence_states_at_300_K_per_cm3": 2e+20, "valence_top_at": "near k = (0.19, 0.31, −0.32)", "distance_to_the_next_valence_band_eV": 0.29}, "ground_state": {"method": "r²SCAN+rVV10", "program": "dft", "energy_above_hull_meV_per_atom": 21, "magnetic_order": "none"}, "notes_on_the_results": {"notes": ["The remaining notes are on the crystal's structure and ground state.", "The crystal lies 21 meV per atom above another structure of this formula, a measured one (COD 9007637) in space group Pnma."]}, "run_times": {"this_property": ["r²SCAN+rVV10 single point with band energies, 5 runs (12 atoms, 60 k-points): from 9 s (bands at 182 k-points) to 11 s (bands at 320 k-points) on 16 vCPUs (AMD EPYC), summing to 48 s.", "r²SCAN+rVV10 single point with band energies (12 atoms, 60 k-points, bands at 2 k-points): 8 s on 4 vCPUs (AMD EPYC).", "BoltzTraP2, band interpolation and Boltzmann transport (12 atoms, 4 bands, 677 irreducible k-points): 16 s on 4 vCPUs (AMD EPYC).", "Together these used 14 vCPU-minutes."]}}